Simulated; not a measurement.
{"formula": "KMnSb", "space_group": "P4/nmm", "property": "electronic permittivity and Born charges", "method": {"name": "HSE06 perturbation theory, with the ions held, on the structure from r²SCAN+rVV10, in its magnetic order", "program": "dft", "known_error": "In our tests of HSE06 on 15 magnetic insulators, beside four in which it gave no value or didn't finish, the electronic permittivity was typically 6% from the measured one, and no crystal's mean error was much over 10%, except in two compounds of Eu, whose values were 20 and 51% too high."}, "notes": ["The indices and the reflectance, at normal incidence, hold well below the gap and above the vibrations, and the polarisability is by Clausius and Mossotti's relation. A single permittivity is a mean over directions, and the single index and the reflectance follow from the mean electronic permittivity. The principal indices are listed lowest first, and the birefringence is their spread.", "Tensors have x along a and y in the plane of a and b, and a Born tensor is that of the atom at its site's listed position, with a row for each direction of the field.", "The structure's stability wasn't tested in HSE06.", "The values leave out spin–orbit coupling.", "The remaining notes are on the crystal's structure and ground state.", "Without a U, the gap in r²SCAN+rVV10 of a compound with moments on an open d shell can be several times too narrow.", "With spin–orbit coupling a gap in r²SCAN+rVV10 is usually too narrow, so it needn't be nearer the real one than the gap without.", "r²SCAN+rVV10 can choose the wrong magnetic order, or give one to a crystal that really has none."], "caution": "Some of these results are doubtful; see the notes after them.", "structure": {"origin_choice": 2, "cell": {"a": 4.626, "c": 8.114}, "sites": [["K", "2c", 0.25, 0.25, 0.3492], ["Mn", "2a", 0.75, 0.25, 0], ["Sb", "2c", 0.25, 0.25, 0.8073]], "relaxed_in": "r²SCAN+rVV10", "starting_structure": "a measured one from the Crystallography Open Database"}, "values": {"electronic_permittivity": 7.14, "refractive_index": 2.67, "principal_refractive_indices": [2.351, 2.819, 2.819], "birefringence": 0.468, "reflectance_below_the_gap": 0.207, "electronic_polarisability_Å3_per_formula_unit": 13.9, "electronic_permittivity_tensor": [[7.95, 0, 0], [0, 7.95, 0], [0, 0, 5.53]], "born_charges_e": [{"site": "K", "mean": 1.13, "tensor": [[1.02, 0, 0], [0, 1.02, 0], [0, 0, 1.36]]}, {"site": "Mn", "mean": 1.23, "tensor": [[1.69, 0, 0], [0, 1.69, 0], [0, 0, 0.31]]}, {"site": "Sb", "mean": -2.36, "tensor": [[-2.71, 0, 0], [0, -2.71, 0], [0, 0, -1.66]]}]}, "ground_state": {"method": "r²SCAN+rVV10", "program": "dft", "energy_above_hull_meV_per_atom": 0, "magnetic_order": "antiferromagnetic"}, "notes_on_the_results": {"notes": ["Where the gap without exact exchange is narrow or closed, as it is here, HSE06's electronic permittivity can be far off."]}, "run_times": {"this_property": ["HSE06 single point (6 atoms, 75 k-points, spin-polarised): 53 s on 16 vCPUs (Intel Xeon).", "HSE06 DFPT permittivity and Born charges with their ground state (6 atoms, 75 k-points, further k-points of its own for the field's response, spin-polarised): 8.0 min on 32 vCPUs (Intel Xeon).", "Together these used 4.5 vCPU-hours."]}}